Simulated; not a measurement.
{"formula": "CaLaC", "space_group": "C2/m", "property": "Bader charges", "method": {"name": "r²SCAN, with Bader's analysis of the density", "program": "our DFT code", "known_error": "In our tests on over 100 crystals, our DFT code's and VASP's mean charges of an element differed by 0.01 e in the median, and by about 0.3 e at most, in perchlorates, where our DFT code's match a calculation with all the electrons."}, "notes": ["A Bader charge is not an oxidation state: in a salt it's usually smaller, and in an alloy it also counts how the atoms share the space.", "Our own script averages the atoms' charges, and gives any maximum of the density on a bond between two like atoms of a non-metal or metalloid to those atoms.", "The remaining notes are on the crystal's structure and ground state.", "r²SCAN can give a metal moments that are too large, or that the real one lacks, and can choose the wrong order."], "caution": "Some of these results are doubtful; see the notes after them.", "structure": {"cell": {"a": 7.527, "b": 3.866, "c": 13.014, "beta": 95.25}, "sites": [["Ca", "4i", 0.1263, 0, 0.3768], ["La", "4i", 0.3803, 0, 0.1148], ["C", "4i", 0.0797, 0, 0.0279]], "relaxed_in": "r²SCAN", "starting_structure": "a calculated one from the Alexandria database"}, "values": {"mean_charges_e": null}, "ground_state": {"method": "r²SCAN", "program": "our DFT code", "energy_above_hull_meV_per_atom": 6, "magnetic_order": "ferromagnetic", "kind_of_order_is_decided_in_this_method": false}, "notes_on_the_results": {"notes": ["A run for this analysis departs from the ground state's: a moment differs by 1.11 μB. So one of the two isn't converged, or they are in different states. For that reason its figures, which follow, don't count as the crystal's values.", "Bader charges, in e, as each element's mean: Ca −0.08, La +1.28 and C −1.20.", "The atoms' regions have mean volumes, in Å³, of: Ca 48.0, La 30.4 and C 15.8.", "The remaining notes are on the crystal's structure and ground state.", "The magnetic order is undecided, since a rougher run with opposed spins, which are slight within the atomic spheres, ended near or below parallel spins and wasn't followed up."]}, "run_times": {"this_property": ["Our DFT code, r²SCAN single point with Bader charges, 2 runs (6 atoms, 540 k-points, spin-polarised): 83 s to 4.7 min each on 16 vCPUs (AMD EPYC)."]}}